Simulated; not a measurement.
{"material": "A free film of polar orthorhombic (Pca2₁) ZrO2 with (100) faces, 2 layers of cations thick, at its crystal's own lattice, with 2 × (H2O taken up) on each face of the cell", "series": ["A free film of polar orthorhombic (Pca2₁) ZrO2 with (100) faces, 2 layers of cations thick, at its crystal's own lattice, with both faces ended alike. What changes is the ending.", "A free film of polar orthorhombic (Pca2₁) ZrO2 with (100) faces, at its crystal's own lattice, with 2 × (H2O taken up) on each face of the cell. What changes is the thickness.", "A free film of a compound in the phase polar orthorhombic (Pca2₁) with (100) faces, 2 layers of cations thick, at its crystal's own lattice, with 2 × (H2O taken up) on each face of the cell. What changes is the compound.", "A free film of ZrO2 with faces that come from the fluorite cube's {100}, 2 layers of cations thick, at its crystal's own lattice, with 2 × (H2O taken up) on each face of the cell. What changes is the phase and its face."], "method": "Plane-wave PAW DFT in VASP 6.6.1, with static nuclei and a 600 eV cutoff, on a neutral periodic film of Zr4O12H8 with 14 Å of vacuum and a dipole correction. It was cut from the crystal's r²SCAN+rVV10 structure (indexed on a cell of 5.273, 5.062 and 5.085 Å at 90.0°, 90.0° and 90.0°), with a face of 5.062 × 5.085 Å at 90.0°. Energies are on a 2×2 k-mesh that is shifted off Γ. Levels are on a 2×2 one with Γ, which can miss a band's edge, and so are HSE06's energies, as differences from r²SCAN+rVV10's. One-shot HSE06 is HSE06's energy and levels on r²SCAN+rVV10's orbitals, without self-consistency. There is no vibrational energy, substrate or electrode. The learned potential PET-MAD, with an electrostatic term of ours, relaxed 543 arrangements of a face on 1 cut of the crystal, with the inside held, and then 48 whole films. It also relaxed 8 starts made from the forms that like films take at another thickness or strain, in a smaller cell or in a like compound. With steps from PET-MAD, r²SCAN+rVV10 relaxed 4 structures, and this is the lowest that keeps the phase. The others ended +0.09, +0.14 and +0.17 eV from it. No larger cell was searched, and no other phase unless this film or a like one fell into it. Every atom was free, with no symmetry. The other functionals' values are single points on that structure and on its crystal's. By our own marks, a film keeps its phase if at most a twentieth of its middle layers' bonds break, as few are new, and as vectors they lie within 0.35 Å of the crystal's on average. A bond that moves by over 1.2 Å counts as broken.", "known_errors": ["r²SCAN+rVV10's adsorption energies of water, with no vibrations, against 10 heats measured on oxides' powders: 39% off on average (our mark is 25%), and 10 are too large in size; the changes between them are 59% off (mark 50%), and 26 of 33 go the right way. This missed our marks.", "r²SCAN+rVV10's adsorption energies of water and ammonia, with no vibrations, against 6 from thermal desorption off single faces of TiO2 and MgO: 24% off on average (our mark is 25%), and 5 are too large in size; the changes between them are 40% off (mark 50%), and 6 of 6 go the right way. This met our marks.", "r²SCAN+rVV10's surface energies with water, against 7 measured on powders: 62% off on average (our mark is 25%), and 0 are too large in size; the changes between them are 92% off (mark 50%), and 13 of 17 go the right way. This missed our marks.", "The crystals' ionisation energies in HSE06, one-shot or self-consistent, against 9 from photoemission on oxides and GaN: 7% off on average (our mark is 10%), and 3 are too large in size; the changes between them are 71% off (mark 50%), and 24 of 27 go the right way. This missed our marks.", "A search with twice the effort, from another seed, found a lower form, by over 0.02 J/m², in 3 of 34 films with an ending or moved ions that keep their phase. The largest gain was 0.09 J/m², or 8% of their mean surface energy.", "The records give the forms so found, but a film with no such start may have missed as much.", "With hydrogen on the faces, the levels depend on which of several nearly tied arrangements is lowest. In 33 of our first 94 watered films with several forms, those within 0.1 eV of each other differed by over 0.5 eV in the vacuum's step, and by up to 1.9 eV, or 30% of an ionisation energy.", "In PBEsol, Quantum ESPRESSO's energies for each area differ from VASP's by 1.1% on average, in 82 of our bare films.", "On average over the 319 of our bare ZrO2 films that had both, one-shot HSE06 differs from self-consistent HSE06 by 0.2% in the energy for each area, +0.05 eV (+0.6%) in the ionisation energy and +0.12 eV (+2.4%) in the gap."], "doubts": ["Some of these results are doubtful; see the notes after them."], "thickness_at_the_crystal's_density_nm": 0.53, "r²SCAN+rVV10_phase": "Of the 14 bonds that its middle has as cut, it has broken 0, and it has made 0 new. As vectors they lie 0.10 Å from the crystal's. The coordination there is 6.4. So it keeps its phase.", "energies": {"about": "The film's energy over that of its crystal and the gases, for the area of its two faces, so it's their mean. The cell takes up 4 H2O, as free molecules at 0 K.", "surface_energy_J_per_m2": {"r²SCAN+rVV10": -0.098, "r²SCAN": -0.13, "PBEsol": -0.193, "LDA": -0.479, "one-shot HSE06": -0.003, "HSE06": -0.008}, "the_compound's_usual_phase": "monoclinic (P2₁/c)", "the_film's_energy_over_that_phase's_crystal_and_the_gases_meV_per_cation": {"r²SCAN+rVV10": -43.9, "r²SCAN": -54.1, "PBEsol": -102.8, "LDA": -344.7, "one-shot HSE06": 59.7, "HSE06": 55.9}, "its_own_crystal's_part_of_that_meV_per_cation": {"r²SCAN+rVV10": 34.8, "r²SCAN": 50.0, "PBEsol": 52.3, "LDA": 40.1, "one-shot HSE06": 62.4, "HSE06": 62.7}, "coverage": "7.77 × (H2O taken up) per nm²", "energy_of_the_change_from_the_bare_film_eV": {"for": "each (H2O taken up)", "r²SCAN+rVV10": -1.331, "r²SCAN": -1.171, "PBEsol": -1.183, "LDA": -1.629, "one-shot HSE06": -0.968, "HSE06": -0.973, "methods_agree_on_the_sign": "yes"}}, "r²SCAN+rVV10_stress": {"about": "The film's stress beyond its crystal's, as the mean of its two faces. It's positive where a face would shrink, and x is along the cell's first axis.", "surface_stress_N_per_m": {"xx": 0.71, "yy": -0.99, "xy": -1.13}}, "r²SCAN+rVV10_polarisation": {"cations'_mean_shift_against_the_anions_along_x_y_and_the_normal_A": {"in_the_crystal": [0.0, -0.289, 0.0], "in_the_film's_middle": [-0.005, -0.286, 0.0]}, "about_that_shift": "The film's is only rough, and can be about 0.1 Å off. It's taken from the anions that are bonded to its middle cations, so it weighs them unevenly and takes in the next layers too."}, "levels_eV": {"the_top's_vacuum_over_the_bottom's": {"r²SCAN+rVV10": 0.0, "r²SCAN": 0.0, "PBEsol": 0.0, "LDA": 0.0, "HSE06": 0.0}, "about_the_edges": "Against the vacuum beside each face. The film's own edges are its last filled and first empty levels, wherever in the film they lie. The crystal's edges are those of the bulk, placed by the mean potential at the middle layers' cations, so they leave out surface states and confinement.", "the_film's_own_edges": {"r²SCAN+rVV10": {"top": {"ionisation_energy": 6.44, "electron_affinity": 1.66}, "bottom": {"ionisation_energy": 6.44, "electron_affinity": 1.66}, "gap": 4.77}, "one-shot HSE06": {"top": {"ionisation_energy": 7.22, "electron_affinity": 1.21}, "bottom": {"ionisation_energy": 7.22, "electron_affinity": 1.21}, "gap": 6.01}, "HSE06": {"top": {"ionisation_energy": 7.18, "electron_affinity": 1.27}, "bottom": {"ionisation_energy": 7.18, "electron_affinity": 1.27}, "gap": 5.91}}, "the_crystal's_edges": {"r²SCAN+rVV10": {"top": {"ionisation_energy": 6.14, "electron_affinity": 1.76}, "bottom": {"ionisation_energy": 6.14, "electron_affinity": 1.76}, "gap": 4.38}, "one-shot HSE06": {"top": {"ionisation_energy": 6.89, "electron_affinity": 1.28}, "bottom": {"ionisation_energy": 6.89, "electron_affinity": 1.28}, "gap": 5.61}, "HSE06": {"top": {"ionisation_energy": 6.88, "electron_affinity": 1.37}, "bottom": {"ionisation_energy": 6.88, "electron_affinity": 1.37}, "gap": 5.51}}}, "r²SCAN+rVV10_structure": {"about": "Coordinations are Hoppe's effective ones, with their weighted bond lengths. An anion's charge is Bader's, with its hydrogens'. A face's anions are those down to 1.2 Å under its outer layer of cations.", "space_group_within_0.05_A": "Pc", "its_cut_leaves_two_like_faces": true, "the_crystal": {"coordination": 6.8, "bond_A": 2.148, "bader_charge_e": 2.68, "anions": ["4 O on 3 cations at 2.12 Å, -1.33 e", "4 O on 4 cations at 2.19 Å, -1.35 e"]}, "layers_of_cations_from_the_top": {"coordination": [6.4, 6.4], "bond_A": [2.14, 2.14], "bader_charge_e": [2.67, 2.67]}, "spacings_between_them_A": [2.688], "their_changes_from_the_crystal's_percent": [1.9], "each_face's_anions_and_any_foreign_ones_inside": {"top": ["1 O on 2 cations at 2.01 Å, -1.26 e", "1 O on 3 cations at 2.15 Å, -1.35 e", "1 O on 4 cations at 2.19 Å, -1.33 e", "2 OH on 2 cations at 2.22 Å, -0.70 e", "1 OH2 on 1 cation at 2.34 Å, +0.01 e"], "bottom": ["1 O on 2 cations at 2.01 Å, -1.26 e", "1 O on 3 cations at 2.15 Å, -1.35 e", "1 O on 4 cations at 2.19 Å, -1.33 e", "2 OH on 2 cations at 2.22 Å, -0.70 e", "1 OH2 on 1 cation at 2.34 Å, +0.01 e"]}, "cell_A": [[5.062, 0.0, 0.0], [0.0, 5.085, 0.0], [0.0, 0.0, 21.5]], "fractional_positions": {"H": "0.9848 0.0169 0.6753; 0.5252 0.5608 0.6596; 0.8448 0.2787 0.6518; 0.2219 0.7460 0.6043; 0.2220 0.2459 0.3957; 0.8448 0.7784 0.3482; 0.5253 0.0607 0.3404; 0.9851 0.5166 0.3247", "O": "0.0195 0.1931 0.6610; 0.5889 0.4549 0.6257; 0.4682 0.9480 0.6110; 0.0731 0.6222 0.5966; 0.9270 0.1140 0.5333; 0.4607 0.4996 0.5083; 0.4607 0.9996 0.4918; 0.9270 0.6140 0.4667; 0.0731 0.1221 0.4034; 0.4683 0.4480 0.3890; 0.5889 0.9548 0.3743; 0.0195 0.6929 0.3390", "Zr": "0.2739 0.2442 0.5709; 0.7230 0.7550 0.5542; 0.7231 0.2550 0.4459; 0.2740 0.7442 0.4292"}}, "notes_on_the_results": {"doubts": ["Its polar shift is only rough, and can be off by up to 40% of the crystal's. It's taken from its middle cations' bonded anions alone, as the film is too thin or too rearranged for their whole cages.", "The bare film leaves this phase, so the energy of the change from it includes that, and is only rough. "]}, "run_times": ["a crystal's r²SCAN+rVV10 relaxation in VASP, with steps from PET-MAD, 2 runs (12 atoms): 274 to 1,361 s each on 16 vCPUs (AMD EPYC).", "a search of the faces with the learned potential PET-MAD, 5 runs (12 to 24 atoms): 55 to 216 s each on 16 vCPUs (AMD EPYC, Intel Xeon).", "a film's r²SCAN+rVV10 relaxation in VASP, with steps from PET-MAD, 4 runs (12 atoms): 137 to 729 s each on 8 vCPUs (AMD EPYC, Intel Xeon).", "a film's r²SCAN+rVV10 relaxation in VASP, with steps from PET-MAD, 4 runs (24 atoms): 167 to 442 s each on 16 vCPUs (AMD EPYC, Intel Xeon).", "relaxations with the learned potential PET-MAD, 4 runs (12 to 24 atoms): 22 to 36 s each on 8 vCPUs (AMD EPYC, Intel Xeon).", "a film's single points in VASP, in r²SCAN+rVV10, r²SCAN, PBEsol and the LDA, with Bader's charges by critic2 (24 atoms): 187 s on 16 vCPUs (AMD EPYC).", "a film's one-shot HSE06 single point in VASP, after one in r²SCAN+rVV10, 2 runs (12 to 24 atoms): 106 to 141 s each on 16 vCPUs (AMD EPYC).", "a film's HSE06 single point in VASP, after one in r²SCAN+rVV10, 2 runs (12 to 24 atoms): 326 to 652 s each on 16 vCPUs (AMD EPYC).", "a crystal's single points in VASP, in r²SCAN+rVV10, r²SCAN, PBEsol and the LDA, with Bader's charges by critic2 (12 atoms): 202 s on 8 vCPUs (AMD EPYC).", "a crystal's one-shot HSE06 single point in VASP, after one in r²SCAN+rVV10, 3 runs (12 atoms): 118 to 197 s each on 8 vCPUs (AMD EPYC).", "a crystal's HSE06 single point in VASP, after one in r²SCAN+rVV10 (12 atoms): 620 s on 16 vCPUs (AMD EPYC).", "a crystal's single points in VASP, in r²SCAN+rVV10, r²SCAN, PBEsol and the LDA, with Bader's charges by critic2, 2 runs (12 atoms): 179 to 240 s each on 16 vCPUs (AMD EPYC).", "a crystal's HSE06 single point in VASP, after one in r²SCAN+rVV10, 2 runs (12 atoms): 1,148 to 1,197 s each on 32 vCPUs (AMD EPYC).", "a film's single points in VASP, in r²SCAN+rVV10, r²SCAN, PBEsol and the LDA, with Bader's charges by critic2 (12 atoms): 271 s on 8 vCPUs (AMD EPYC).", "a molecule's r²SCAN+rVV10 relaxation in VASP, and its single points in the other functionals (3 atoms): 457 s on 16 vCPUs (AMD EPYC)."]}